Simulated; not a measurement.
{"formula": "Cd2CoF6", "space_group": "P4_2/mnm", "property": "a calculation that gave no result", "of": {"calculation": "magnetocrystalline anisotropy", "settings": {"functional": "r2SCAN", "self-consistent": false}}, "method": {"name": "magnetocrystalline anisotropy, for the crystal as relaxed in r²SCAN+U (U = 2.3 eV on Co)", "program": "dft"}, "notes": ["The remaining notes are on the crystal's structure and ground state.", "In our tests on five chlorides and bromides, the gap in r²SCAN with a U was up to 1.5 eV too narrow. We have tested no fluoride, whose gap may be several eV too narrow.", "r²SCAN+U can choose the wrong magnetic order, or give one to a crystal that really has none."], "caution": "The crystal's structure or ground state is in some doubt; see the notes after the results.", "structure": {"cell": {"a": 4.967, "c": 10.204}, "sites": [["Cd", "4e", 0, 0, 0.3341], ["Co", "2a", 0, 0, 0], ["F", "4f", 0.2896, 0.2896, 0], ["F", "8j", 0.3134, 0.3134, 0.3442]], "relaxed_in": "r²SCAN+U (U = 2.3 eV on Co)", "starting_structure": "a calculated one from the Alexandria database"}, "ground_state": {"method": "r²SCAN+U", "program": "dft", "energy_above_hull_meV_per_atom": 38, "magnetic_order": "antiferromagnetic", "kind_of_order_is_decided_in_this_method": false}, "notes_on_the_results": {"notes": ["The anisotropy is not settled, since the spins' response to spin–orbit coupling comes out unstable. An unstable response may be the method's fault, or the calculated collinear order may be no minimum.", "The remaining notes are on the crystal's structure and ground state.", "The magnetic order is undecided, since the lowest states are too close to rank with confidence.", "The gap depends on the order: in r²SCAN+U and on the same k-points, another state, with a net moment of 3.0 μB per formula unit, has a gap that is 0.08 eV narrower."]}, "run_times": {"this_calculation": ["r²SCAN single point with force-theorem magnetic anisotropy, stopped by an error, 3 runs (36 atoms, 45 k-points, spin-polarised): 3.6 to 8.2 min each on 16 vCPUs (Intel Xeon), summing to 16 min."]}}